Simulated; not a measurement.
{"formula": "Ca6Ir2Ag", "space_group": "Immm", "property": "vacancy", "of": {"defect": "Ir vacancy", "site": ["Ir", "4i", 0, 0, 0.3803], "charge": 0}, "method": {"name": "r²SCAN supercell, relaxed in a fixed cell", "program": "dft", "known_error": "In 25 pure metals the vacancy's energy was 0.3 eV from the measured one on average and up to 1.1 eV off; no alloy or metallic compound was checked, and of magnetic compounds only two oxides, whose O vacancies were 0.3 and 0.9 eV too high."}, "notes": ["It is in a supercell of 54 atoms that repeats every 9.6 Å.", "In the compound the chemical potential of Ir is at most its element's, and wherever it is lower, the vacancy costs less by as much.", "An element's sites are numbered in the order in which the structure lists them.", "The values leave out spin–orbit coupling."], "structure": {"cell": {"a": 9.592, "b": 9.629, "c": 10.792}, "sites": [["Ca", "8l", 0, 0.1724, 0.1585], ["Ca", "8m", 0.297, 0, 0.2466], ["Ca", "8n", 0.3217, 0.2841, 0], ["Ir", "4e", 0.1981, 0, 0], ["Ir", "4i", 0, 0, 0.3803], ["Ag", "2b", 0, 0.5, 0.5], ["Ag", "2d", 0.5, 0, 0.5]], "relaxed_in": "r²SCAN", "starting_structure": "a calculated one from the Alexandria database"}, "values": {"formation_energy_with_its_atom_put_in_its_element_eV": 1.04, "the_same_with_no_atom_moved_eV": 1.42, "element_as": "fcc Ir (space group Fm-3m)", "change_of_net_moment_muB": 0.0}, "ground_state": {"method": "r²SCAN", "program": "dft", "energy_above_hull_meV_per_atom": 24, "magnetic_order": "none"}, "notes_on_the_results": {"notes": ["Of the sites that DFT relaxed, the cheapest is Ir2.", "Relaxing moves the nearest atoms: 1 Ir by 0.03 Å outwards; 6 Ca by 0.02 Å outwards on average.", "A learned potential (PET-OMat) gave DFT its first guesses, and found no other low minimum by pushing the atoms around this vacancy. From the undistorted crystal, DFT reached the same energy. Also relaxed: Ir1, 0.36 eV higher (its largest move is Ca's 0.12 Å). That comparison is only on the relaxation's coarser k-points."]}, "run_times": {"this_property": ["The learned potential PET-OMat, relaxations of a supercell with a vacancy (53 atoms, 2 defect positions): 40 s on 16 vCPUs (AMD EPYC).", "r²SCAN relaxation in a fixed cell, 4 runs (9 k-points): from 26 s (54 atoms, 4 steps) to 72 s (53 atoms, 6 steps) on 16 vCPUs, summing to 3.1 min.", "r²SCAN single point, 11 runs: from 16 s (53 atoms, 9 k-points) to 4.8 min (53 atoms, 9 k-points, spin-polarised) on 16 vCPUs, summing to 16 min.", "r²SCAN single point (18 atoms, 3×3×3 k-mesh): 21 s on 4 vCPUs (Intel Xeon).", "Together these used 5.3 vCPU-hours.", "Its runs, timed or not, include those on the perfect crystal, but not any shared ones behind its element's energy."]}}